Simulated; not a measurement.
{"material": "amorphous SiO₂/largely crystalline HfO₂ with an oxide layer of 50% Mg and 50% U", "family": "dipole layers between amorphous silica and largely crystalline hafnia", "design": {"dopant": "U", "codopant": "Mg", "share": 50}, "added_cations_1e14_per_cm2": {"Mg": 3.63, "U": 3.63}, "method": "Learned potentials made this structure. NEP89 quenched the two films, and PET-MAD relaxed them, and then, with every mass set to 25 u, melted the middle of the stack at 5000 K, held it at 3200 K for 4.5 ps, cooled it to 1400 K in 9 ps and then to 100 K, and relaxed it. r²SCAN at 500 eV (PAW, Γ point, dipole correction) then relaxed it for up to 12 steps, towards 0.12 eV/Å. Atoms tagged 0 stayed where the potentials put them, and those tagged 2 moved as one body. The undoped stacks' and crystalline oxides' values were calculated beforehand in the DFT code, with the same PAW files. A threshold shift is the vacuum step of a blank, which is the same stack with a layer of HfO₂, less this stack's.", "check_against_measurements": "This method missed its check: for six elements, differences between mean shifts were 0.32 V off, where 0.25 was allowed and predicting no change gives 0.44. That supports a large change's direction, and not its size. The other quantities are unchecked. No measured shift was compared for U.", "limits": "There is no silicon channel, gate metal or fixed charge, and the layer was put at the interface by hand. The potentials have no explicit long-range electrostatics. PET-MAD's energies favour large dipoles more than r²SCAN's do, so it probably exaggerates differences between layers. The slab's free faces can set its gap. The melt's height is fixed by an assumed volume for each oxide, which the added thickness mostly repeats.", "note": "This is one small glass. Its step scatters from glass to glass by 0.6 to 1.2 V, depending on the layer, so only the mean of many is a prediction. A state's shares are as the DFT code divides it among the atoms, and another division would give other shares.", "zero_of_the_shifts": "The blank only adds HfO₂ to HfO₂, which should shift nothing, yet its vacuum step lies 0.26 ± 0.05 V from that of the stack with no layer, for an unknown cause. So the zero of these shifts is unsure by about that much, and those from the blank were mostly more negative than the measured ones.", "threshold_shift_of_all_cells_V": {"mean": -0.366, "standard_error": 0.068, "cells": 126, "mean_from_the_stack_with_no_layer": -0.092}, "r2SCAN": {"vacuum_step_hafnia_less_silica_eV": -1.563, "slab_gap_eV": 1.227, "highest_filled_state_shares": {"Si": 0.0, "O": 0.95, "Hf": 0.05, "Mg": 0.0, "U": 0.0}, "lowest_empty_state_shares": {"Si": 0.0, "O": 0.1, "Hf": 0.0, "Mg": 0.0, "U": 0.89}, "threshold_shift_V": -0.216, "largest_force_left_eV_per_angstrom": 0.634, "dopants": {"Mg": {"effective_coordination_number": 4.55, "oxygen_bond_angstrom": 2.012, "share_of_its_oxygens_on_Si": 0.41, "share_of_its_oxygens_on_Hf": 0.71}, "U": {"effective_coordination_number": 4.6, "oxygen_bond_angstrom": 2.033, "share_of_its_oxygens_on_Si": 0.4, "share_of_its_oxygens_on_Hf": 0.35}}, "Si_O_Si_bridges": 39, "oxygens_on_one_Si": 18, "O_O_bonds": 0}, "structure_from_the_learned_potentials": {"cell_angstrom": [10.5, 10.5, 29.0], "elements": "Si O O Si O O O O O O O O O O Si O O O O Si O Si O Si O O O Si O O Si O Si Si O O O O O Si O O Si Si Si Si Si O O O O O O Si Si O O O Si Si Si Si O O O O O O Si Si O O O O O Hf O O Hf Hf O O O Hf Hf O Hf O Hf O O Hf O O O O O O O O O O Hf Hf O Hf O Hf Hf Hf O O Hf O O O O O O O O Hf O O O O O O Hf O O Hf O Hf Hf O Hf O Hf Hf Hf O O O O Mg Mg Mg O U O O O Mg O U O O O O U O O O U O O O", "tags": "011000001100101101111111010100100110011011101011111001101100001100000110122221121212221222111222221221211121111121112211121121211222111122212122111111111111111111111111", "positions_angstrom": [[5.218, 5.362, 7.844], [3.91, 10.04, 13.272], [8.715, 3.452, 8.977], [4.324, 3.213, 5.955], [1.137, 1.319, 5.771], [6.629, 0.207, 5.973], [0.399, 10.289, 7.925], [4.559, 6.758, 7.285], [3.021, 5.354, 9.296], [3.66, 4.413, 15.265], [2.836, 3.386, 5.313], [2.194, 7.564, 6.501], [0.822, 8.35, 9.836], [7.838, 1.337, 8.09], [2.258, 3.86, 8.982], [8.966, 5.794, 9.848], [4.456, 1.588, 6.084], [1.684, 6.197, 15.425], [7.656, 2.903, 15.615], [3.572, 2.909, 15.85], [5.726, 5.658, 9.341], [4.501, 9.652, 9.309], [3.733, 10.384, 10.572], [6.898, 1.193, 11.831], [0.028, 6.51, 5.352], [0.856, 8.186, 13.569], [10.154, 7.907, 7.506], [3.045, 9.71, 11.898], [5.563, 3.87, 5.079], [4.366, 4.037, 7.377], [2.862, 5.51, 14.445], [4.326, 9.26, 6.132], [7.028, 4.199, 5.781], [9.692, 4.702, 8.908], [1.534, 10.265, 12.289], [3.38, 8.829, 8.497], [7.637, 2.713, 5.989], [8.916, 9.321, 9.493], [5.399, 1.855, 11.566], [1.472, 2.885, 6.049], [3.756, 6.838, 14.21], [7.94, 7.649, 11.357], [8.38, 9.184, 11.015], [0.607, 7.782, 6.182], [4.803, 3.006, 10.512], [0.201, 0.11, 6.304], [0.24, 9.67, 13.173], [10.191, 6.309, 11.98], [2.166, 2.652, 16.646], [4.967, 2.638, 16.66], [7.1, 10.12, 11.448], [1.792, 2.91, 7.641], [9.182, 0.542, 5.992], [8.661, 6.201, 11.361], [7.564, 2.407, 9.273], [9.522, 5.233, 7.402], [6.008, 2.953, 9.357], [3.303, 2.839, 9.807], [10.381, 8.952, 8.738], [7.81, 1.194, 6.489], [5.103, 0.162, 6.525], [3.623, 8.076, 7.071], [0.705, 4.313, 9.413], [7.901, 1.907, 10.775], [5.194, 0.178, 8.133], [0.514, 9.245, 5.468], [6.644, 5.122, 7.076], [0.252, 3.848, 5.576], [9.777, 5.136, 5.815], [3.594, 0.368, 14.664], [3.553, 7.963, 16.695], [8.309, 4.967, 5.093], [9.52, 7.034, 18.422], [5.473, 8.486, 22.096], [5.474, 5.767, 21.912], [1.976, 7.021, 23.494], [1.975, 5.768, 21.912], [5.915, 4.927, 17.93], [8.848, 5.533, 19.741], [5.471, 1.766, 23.485], [7.65, 9.683, 19.891], [3.721, 0.473, 23.85], [4.616, 0.045, 15.847], [7.222, 9.604, 22.382], [0.223, 4.359, 22.4], [1.97, 3.241, 22.103], [3.49, 8.534, 18.568], [7.22, 2.913, 23.92], [8.97, 1.766, 23.488], [8.973, 3.244, 22.107], [10.008, 10.42, 14.428], [5.375, 0.812, 17.555], [0.358, 1.857, 19.121], [7.222, 8.168, 23.916], [1.966, 0.518, 21.899], [8.977, 5.772, 21.918], [8.97, 0.519, 21.899], [1.975, 8.488, 22.096], [0.187, 9.903, 20.287], [0.221, 2.913, 23.921], [5.471, 0.515, 21.898], [7.218, 4.457, 20.315], [3.723, 4.356, 22.392], [2.24, 0.701, 19.674], [0.22, 4.92, 20.322], [5.52, 5.551, 19.735], [3.724, 8.169, 23.915], [2.166, 5.616, 19.822], [7.134, 3.476, 17.459], [0.359, 3.124, 17.389], [3.995, 6.875, 19.55], [3.764, 4.451, 20.251], [5.474, 7.02, 23.495], [3.38, 9.649, 20.289], [5.515, 6.814, 12.215], [1.863, 9.971, 18.15], [7.22, 0.471, 23.855], [3.726, 5.724, 23.867], [9.938, 1.614, 16.429], [6.996, 1.798, 18.464], [3.852, 1.296, 18.784], [3.724, 9.604, 22.378], [9.644, 3.647, 13.724], [8.852, 6.59, 14.612], [7.224, 5.725, 23.872], [1.636, 7.313, 18.823], [8.974, 8.491, 22.104], [9.389, 9.924, 18.044], [9.248, 0.612, 19.65], [5.473, 3.24, 22.1], [0.231, 5.725, 23.875], [1.97, 1.766, 23.487], [8.942, 4.07, 18.273], [2.364, 8.186, 15.2], [8.359, 1.042, 15.228], [10.274, 4.737, 16.144], [0.225, 9.606, 22.38], [0.218, 0.471, 23.855], [8.976, 7.023, 23.5], [0.529, 6.361, 17.166], [7.223, 4.358, 22.397], [5.289, 8.368, 9.954], [3.721, 2.914, 23.916], [0.228, 8.169, 23.914], [7.137, 6.939, 19.521], [0.334, 8.746, 18.675], [0.555, 10.387, 16.359], [7.562, 3.652, 13.677], [2.153, 10.225, 15.14], [4.42, 6.476, 10.669], [7.392, 1.592, 13.341], [3.512, 1.969, 14.5], [0.687, 8.284, 16.462], [1.062, 7.616, 11.515], [1.503, 4.82, 18.089], [10.265, 5.424, 13.966], [9.604, 9.481, 12.041], [5.416, 9.342, 18.312], [2.993, 8.072, 11.638], [1.841, 5.014, 13.287], [6.497, 6.906, 14.216], [7.144, 7.615, 16.646], [6.344, 5.136, 14.595], [7.273, 0.028, 16.484], [7.46, 8.625, 18.178], [6.706, 8.643, 14.014], [4.648, 4.417, 11.33], [7.891, 5.26, 12.425]]}, "structure_after_r2SCAN": {"cell_angstrom": [10.5, 10.5, 29.0], "elements": "Si O O Si O O O O O O O O O O Si O O O O Si O Si O Si O O O Si O O Si O Si Si O O O O O Si O O Si Si Si Si Si O O O O O O Si Si O O O Si Si Si Si O O O O O O Si Si O O O O O Hf O O Hf Hf O O O Hf Hf O Hf O Hf O O Hf O O O O O O O O O O Hf Hf O Hf O Hf Hf Hf O O Hf O O O O O O O O Hf O O O O O O Hf O O Hf O Hf Hf O Hf O Hf Hf Hf O O O O Mg Mg Mg O U O O O Mg O U O O O O U O O O U O O O", "tags": "011000001100101101111111010100100110011011101011111001101100001100000110122221121212221222111222221221211121111121112211121121211222111122212122111111111111111111111111", "positions_angstrom": [[5.218, 5.362, 7.844], [4.122, 9.916, 13.101], [8.674, 3.494, 9.112], [4.324, 3.213, 5.955], [1.137, 1.319, 5.771], [6.629, 0.207, 5.973], [0.399, 10.289, 7.925], [4.559, 6.758, 7.285], [2.987, 5.362, 9.493], [3.645, 4.161, 14.979], [2.836, 3.386, 5.313], [2.194, 7.564, 6.501], [0.761, 8.387, 9.895], [7.838, 1.337, 8.09], [2.259, 3.863, 9.013], [9.07, 5.902, 9.765], [4.456, 1.588, 6.084], [1.513, 5.785, 14.748], [7.649, 2.642, 15.444], [3.673, 2.664, 15.662], [5.674, 5.635, 9.363], [4.568, 9.595, 9.262], [3.88, 10.452, 10.458], [6.79, 0.998, 11.733], [0.028, 6.51, 5.352], [0.75, 8.319, 12.988], [10.154, 7.907, 7.506], [3.159, 9.797, 11.75], [5.563, 3.87, 5.079], [4.366, 4.037, 7.377], [2.698, 4.911, 13.928], [4.326, 9.26, 6.132], [7.028, 4.199, 5.781], [9.697, 4.69, 8.89], [1.712, 10.49, 12.085], [3.38, 8.829, 8.497], [7.637, 2.713, 5.989], [8.841, 9.236, 9.336], [5.35, 1.776, 11.522], [1.472, 2.885, 6.049], [3.225, 6.205, 13.098], [8.455, 7.718, 11.526], [8.467, 9.258, 10.896], [0.607, 7.782, 6.182], [4.813, 2.967, 10.503], [0.201, 0.11, 6.304], [0.313, 9.867, 12.74], [10.57, 5.964, 11.867], [2.319, 2.314, 16.511], [5.076, 2.4, 16.466], [7.023, 9.95, 11.268], [1.792, 2.91, 7.641], [9.182, 0.542, 5.992], [9.044, 6.237, 11.307], [7.55, 2.384, 9.284], [9.522, 5.233, 7.402], [6.001, 2.94, 9.344], [3.308, 2.851, 9.825], [10.381, 8.952, 8.738], [7.81, 1.194, 6.489], [5.103, 0.162, 6.525], [3.623, 8.076, 7.071], [0.693, 4.281, 9.41], [7.827, 1.802, 10.77], [5.194, 0.178, 8.133], [0.514, 9.245, 5.468], [6.644, 5.122, 7.076], [0.252, 3.848, 5.576], [9.777, 5.136, 5.815], [3.648, 0.081, 14.536], [3.549, 7.605, 15.859], [8.309, 4.967, 5.093], [9.477, 6.876, 17.879], [5.502, 8.22, 21.469], [5.503, 5.501, 21.285], [2.006, 6.755, 22.866], [2.005, 5.502, 21.285], [5.959, 4.734, 17.385], [8.883, 5.394, 19.2], [5.5, 1.5, 22.858], [7.626, 9.477, 19.454], [3.75, 0.207, 23.223], [4.475, -0.213, 15.879], [7.251, 9.338, 21.755], [0.252, 4.093, 21.772], [2.0, 2.975, 21.476], [3.442, 8.295, 17.739], [7.249, 2.647, 23.292], [8.999, 1.5, 22.861], [9.002, 2.978, 21.48], [10.111, 10.43, 14.119], [5.46, 0.612, 17.433], [0.375, 1.633, 18.828], [7.251, 7.902, 23.289], [1.996, 0.251, 21.272], [9.006, 5.506, 21.291], [8.999, 0.253, 21.272], [2.004, 8.222, 21.468], [0.207, 9.636, 19.696], [0.25, 2.646, 23.294], [5.5, 0.249, 21.271], [7.269, 4.201, 19.613], [3.752, 4.09, 21.765], [2.226, 0.36, 19.168], [0.255, 4.687, 19.701], [5.485, 5.403, 19.142], [3.754, 7.903, 23.287], [2.168, 5.442, 19.143], [7.238, 3.28, 17.275], [0.486, 2.803, 17.136], [3.984, 6.655, 18.768], [3.771, 4.272, 19.614], [5.503, 6.754, 22.868], [3.319, 9.254, 19.612], [5.818, 6.841, 12.246], [1.843, 9.751, 17.518], [7.249, 0.205, 23.228], [3.755, 5.458, 23.24], [9.931, 1.325, 16.253], [7.308, 1.513, 18.26], [3.947, 1.096, 18.588], [3.753, 9.338, 21.751], [9.239, 2.894, 13.272], [9.332, 6.062, 14.769], [7.253, 5.459, 23.245], [1.621, 7.077, 18.096], [9.003, 8.224, 21.477], [9.336, 9.61, 17.554], [9.184, 0.413, 19.115], [5.502, 2.974, 21.473], [0.26, 5.459, 23.248], [1.999, 1.5, 22.859], [9.103, 4.067, 17.628], [2.2, 7.794, 14.471], [8.381, 0.806, 14.988], [10.491, 3.916, 15.442], [0.254, 9.34, 21.753], [0.247, 0.205, 23.228], [9.005, 6.757, 22.873], [0.238, 6.066, 16.431], [7.252, 4.092, 21.77], [5.303, 8.272, 9.93], [3.75, 2.648, 23.289], [0.257, 7.903, 23.287], [7.15, 6.766, 19.054], [0.335, 8.477, 18.124], [0.624, 10.126, 15.888], [7.207, 3.302, 13.606], [2.195, 9.864, 14.727], [4.534, 6.436, 10.858], [7.164, 1.26, 13.291], [3.62, 1.686, 14.349], [0.655, 7.953, 15.828], [1.305, 7.377, 11.311], [1.409, 4.67, 17.416], [10.231, 4.492, 13.55], [9.609, 10.074, 11.686], [5.448, 9.032, 17.904], [3.089, 8.173, 11.48], [1.714, 3.899, 13.106], [7.21, 6.795, 14.058], [7.075, 7.258, 16.222], [6.584, 5.094, 14.372], [7.231, -0.259, 16.215], [7.468, 8.411, 17.718], [7.7, 8.502, 13.919], [4.802, 4.339, 11.417], [8.27, 5.26, 12.374]]}, "run_times": ["melt and quench of 2 cells with the learned potential PET-MAD, 64 runs (168 atoms): 2,465 to 4,937 s each on 4 vCPUs (AMD EPYC, Intel Xeon).", "r²SCAN relaxation, 128 runs (168 atoms): 427 to 2,432 s each on 16 vCPUs (AMD EPYC, Intel Xeon).", "HSE06 single point, 4 runs (168 atoms): 837 to 1,033 s each on 16 vCPUs (AMD EPYC)."]}